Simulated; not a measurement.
{"material": "amorphous Ni₇₅Cu₁₇Si₈", "nominal_atomic_percent": {"Cu": 17.0, "Ni": 75.0, "Si": 8.0}, "how_its_cells_were_made": "The learned potential PET-MAD-S 1.6 cooled 6 melts of about 99 atoms (starting temperature 1600 to 2000 K) at 18 to 170 K/ps, with its pressure corrected to DFT's, to 45% of their starting temperature, and then to 300 K in a few ps. VASP, in r²SCAN at one k-point, with collinear spin from a ferromagnetic start, then relaxed each glass's atoms and volume at 0 K. So fast a quench leaves more disorder than a real glass has, and the composition may really crystallise or unmix.", "cell": "Number 2 of 5. One cell's values scatter about the glass's.", "atoms_in_the_cell": {"Cu": 18, "Ni": 77, "Si": 8}, "structure": {"method": "A learned potential's quench, relaxed in r²SCAN by VASP.", "cubic_cell_side_angstrom": 10.411, "positions_angstrom": {"Cu": [[2.68, 1.17, 10.15], [2.76, 5.23, 0.21], [5.81, 8.93, 8.43], [3.42, 8.41, 3.73], [8.55, 4.08, 6.55], [4.02, 5.3, 2.96], [1.75, 3.34, 9.59], [10.25, 7.89, 4.16], [8.17, 2.13, 4.81], [0.27, 2.68, 7.16], [5.85, 1.66, 4.01], [5.81, 3.95, 4.63], [2.6, 1.85, 7.87], [8.8, 6.46, 5.43], [6.96, 0.52, 8.1], [4.92, 1.68, 8.45], [5.62, 5.24, 6.71], [4.36, 3.19, 6.68]], "Ni": [[8.78, 0.72, 0.94], [1.48, 8.33, 2.26], [1.3, 9.83, 4.15], [8.2, 2.6, 8.54], [8.75, 4.98, 1.72], [7.22, 8.83, 1.98], [8.17, 4.46, 4.09], [9.1, 10.15, 8.97], [8.13, 6.86, 3.07], [2.73, 8.52, 6.0], [6.66, 1.95, 10.29], [5.41, 3.21, 2.03], [7.73, 0.29, 3.28], [5.62, 9.66, 3.79], [1.17, 5.85, 8.63], [6.11, 0.72, 1.74], [10.26, 5.53, 3.71], [0.54, 7.42, 6.43], [3.68, 9.97, 7.97], [2.43, 0.37, 6.05], [9.09, 3.05, 0.35], [1.69, 5.87, 2.25], [9.82, 1.26, 3.14], [0.72, 1.75, 1.09], [2.45, 3.47, 1.72], [10.36, 3.49, 2.44], [7.11, 9.86, 10.28], [6.51, 5.17, 2.55], [3.89, 4.98, 8.54], [5.05, 5.57, 0.68], [10.03, 7.02, 1.76], [3.42, 4.78, 5.26], [2.18, 2.72, 5.59], [7.0, 0.12, 5.69], [2.57, 6.27, 6.78], [5.96, 6.33, 9.0], [4.5, 6.85, 5.13], [4.34, 3.19, 10.36], [5.15, 9.03, 5.99], [6.96, 4.23, 0.33], [4.4, 7.36, 7.49], [3.6, 0.44, 3.98], [9.93, 4.21, 8.77], [2.17, 8.1, 8.26], [6.64, 2.42, 6.61], [8.61, 8.81, 6.87], [1.94, 6.62, 4.5], [7.74, 2.68, 2.35], [9.25, 10.0, 4.87], [4.31, 9.55, 1.86], [0.41, 9.68, 6.66], [0.44, 4.79, 0.57], [9.61, 9.38, 2.45], [4.73, 0.91, 6.1], [9.0, 0.99, 6.87], [1.34, 10.29, 8.61], [9.44, 6.31, 10.02], [6.02, 3.77, 8.6], [0.53, 9.78, 0.35], [6.79, 7.3, 6.75], [1.65, 1.85, 3.38], [7.3, 6.69, 0.73], [0.49, 5.07, 6.15], [4.88, 0.14, 10.18], [10.25, 3.27, 4.77], [2.92, 9.15, 10.35], [1.36, 7.28, 0.1], [3.84, 1.49, 1.79], [5.54, 7.37, 2.82], [7.85, 7.83, 8.97], [3.79, 2.89, 3.8], [10.31, 8.2, 8.72], [3.48, 7.26, 1.51], [10.32, 1.66, 9.3], [5.42, 8.13, 0.3], [7.42, 8.43, 4.65], [9.24, 6.32, 7.65]], "Si": [[2.07, 0.04, 1.99], [3.71, 7.08, 9.62], [8.99, 8.55, 0.39], [6.59, 6.21, 4.64], [1.77, 4.24, 3.85], [0.4, 1.18, 5.32], [2.17, 4.13, 7.36], [7.82, 5.1, 8.81]]}}, "density": {"method": "The volume that VASP's r²SCAN gave after the learned potential's quench.", "known_error": "Against 31 measured amorphous metals it was 3% high on average, and its root-mean-square error in a change was 9%.", "g_per_cm3": 8.66}}